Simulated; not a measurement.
{"formula": "Zr5MnSb3", "space_group": "P-62m", "property": "electric field gradients and quadrupole couplings", "method": {"name": "r²SCAN", "program": "dft", "known_error": "In our tests on 74 crystals, none a known magnet or with a U, 83 quadrupole couplings lay typically 10% from the measured ones, but small ones can be far off, and in four salts with nearly degenerate d orbitals Fe's Mössbauer splittings were mostly 1.6 to 3 times too large."}, "notes": ["The gradients are for atoms at rest. Vzz is the tensor's principal value of largest size. A coupling is the size of eQVzz/h, for the isotope's tabulated quadrupole moment Q (Stone, IAEA, INDC(NDS)-0833, 2021). A site's number counts its element's sites in the structure's order.", "Spin–orbit coupling is left out, which can move the gradients at and beside Sb. In our tests it moved some heavy elements' by next to nothing, and Bi's in Bi₂Se₃ by over half.", "The remaining notes are on the crystal's structure and ground state.", "r²SCAN can give a metal moments that are too large, or that the real one lacks, and can choose the wrong order."], "caution": "Some of these results are doubtful; see the notes after them.", "values": {"sites": {"Zr1": {"Vzz_1e21_V_per_m2": -2.35, "asymmetry": 0.41, "isotope": "91Zr", "quadrupole_coupling_size_MHz": 9.99, "highest_NQR_line_MHz": 2.9}, "Zr2": {"Vzz_1e21_V_per_m2": 2.96, "asymmetry": 0.63, "isotope": "91Zr", "quadrupole_coupling_size_MHz": 12.6, "highest_NQR_line_MHz": 3.54}, "Zr3": {"Vzz_1e21_V_per_m2": -1.29, "asymmetry": 0.07, "isotope": "91Zr", "quadrupole_coupling_size_MHz": 5.5, "highest_NQR_line_MHz": 1.65}, "Mn": {"Vzz_1e21_V_per_m2": -4.2, "asymmetry": 0.01, "isotope": "55Mn", "quadrupole_coupling_size_MHz": 33.5, "highest_NQR_line_MHz": 10.0}, "Sb1": {"Vzz_1e21_V_per_m2": -3.97, "asymmetry": 0.24, "Vzz_axis": "at right angles to c", "isotope": "121Sb", "quadrupole_coupling_size_MHz": 52.1, "highest_NQR_line_MHz": 15.5}, "Sb2": {"Vzz_1e21_V_per_m2": -4.95, "asymmetry": 0.41, "Vzz_axis": "at right angles to c", "isotope": "121Sb", "quadrupole_coupling_size_MHz": 65.0, "highest_NQR_line_MHz": 18.9}}}, "structure": {"cell": {"a": 8.689, "c": 5.826}, "sites": [["Zr", "3f", 0.2555, 0, 0], ["Zr", "3g", 0.7137, 0, 0.5], ["Zr", "4h", "1/3", "2/3", 0.2518], ["Mn", "2e", 0, 0, 0.2854], ["Sb", "3f", 0.6093, 0, 0], ["Sb", "3g", 0.3725, 0, 0.5]], "relaxed_in": "r²SCAN", "starting_structure": "a calculated one from the Materials Cloud three-dimensional crystals database, as copied in the data set Massive Atomic Diversity"}, "ground_state": {"method": "r²SCAN", "program": "dft", "energy_above_hull_meV_per_atom": 56, "magnetic_order": "antiferromagnetic"}, "notes_on_the_results": {"notes": ["By Löwdin's projections, Sb1's p orbital along the axis of Vzz holds 1.26 electrons, and the two across it 1.23 each on average; Sb2's p orbital along the axis of Vzz holds 1.24 electrons, and the two across it 1.21 each on average. These counts move charge from anions to cations, so they compare only between sites with like neighbours, and to about 0.03 electron. In our tests an imbalance of under 0.2 electron followed the gradient poorly.", "At Zr1, Zr2, Zr3 and Mn, a coarser mesh of k-points may change the gradient by up to a quarter, or by 0.04 × 10²¹ V/m² where it is small.", "The gradients are those of the magnetic state, whose order, uneven filling of the orbitals or slight distortion can give a site a gradient or an asymmetry that the structure's symmetry forbids. Where it makes a site's atoms differ, the largest is given. Vzz runs from −2.35 to −2.18 at Zr1. An NQR line leaves out the hyperfine field of that order, which would split it.", "The remaining notes are on the crystal's structure and ground state.", "The crystal's relaxation began in space group P6_3/mcm with 18 atoms in the primitive cell, and didn't keep that symmetry.", "Against the structure on which the magnetic orders were first compared, the lowest one's relaxation shifts atoms by up to 0.21 Å."]}, "run_times": {"this_property": ["r²SCAN single point with electric field gradients, 2 runs (36 atoms, spin-polarised): 2.5 min (75 k-points) and 3.8 min (144 k-points) on 16 vCPUs (AMD EPYC).", "r²SCAN single point (36 atoms, 240 k-points, spin-polarised): 10 min on 16 vCPUs (AMD EPYC).", "Together these used 4.4 vCPU-hours."]}}